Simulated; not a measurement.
{"formula": "NaSr2IO6", "space_group": "P2_1/c", "property": "lattice thermal conductivity", "of": {"temperature_K": 600}, "method": {"name": "the phonons' Boltzmann equation with three-phonon, four-phonon and isotope scattering, and wave-like tunnelling between branches, on forces from r²SCAN", "program": "The DFT code, phono3py 4.13 and FourPhonon 1.3, with our own scripts for the force constants", "known_error": "In our test of r²SCAN near 300 K on 7 crystals with such strongly damped phonons, it was typically a factor of 1.4 from the measured value, and mostly too low."}, "notes": ["The crystal is taken as perfectly ordered, and any mixing of its elements on one kind of site, as in a solid solution, would usually lower the conductivity, and greatly if their masses differ widely.", "The conductivity is a mean over directions, for the perfect lattice as it is at 0 K, whether or not that survives to this temperature.", "The force constants were fitted to the forces in 70 randomly displaced supercells, with Born charges found by perturbation theory with r²SCAN.", "The strongest bonds set the cubic forces' share, which says little of a loosely held atom.", "The carriers' medians are weighted by the heat that each mode carries, and that of the free path needn't be the product of the other two. These medians follow whichever modes still carry the heat, so more scattering can raise them.", "Branches are counted from the lowest at each wavevector.", "The phonons' mesh has 405 wavevectors, and a listed mode's share of the heat is that of all its equivalent wavevectors together. The modes nearest Γ also stand for the longer waves that the mesh misses, so their shares, and those of the lowest frequencies, depend on the mesh. The four-phonon rates are sampled at random, so the lifetime and share of a mode that is scattered mostly that way can be far off.", "Tunnelling between branches is in the conductivity, and is left out of the shares of the heat and of the medians.", "Wavevectors q are in the reciprocal axes of the conventional cell.", "The values leave out spin–orbit coupling.", "The remaining notes are on the crystal's structure and ground state.", "The gap in r²SCAN is typically 20 to 30% too narrow, by our tests."], "caution": "Some of these results are doubtful; see the notes after them.", "structure": {"cell": {"a": 5.753, "b": 5.814, "c": 9.958, "beta": 125.25}, "sites": [["Na", "2a", 0, 0, 0], ["Sr", "4e", 0.2567, 0.0376, 0.7492], ["I", "2d", 0.5, 0, 0.5], ["O", "4e", 0.203, 0.0211, 0.2752], ["O", "4e", 0.274, 0.6891, 0.0348], ["O", "4e", 0.3568, 0.2386, 0.0413]], "relaxed_in": "r²SCAN", "starting_structure": "a calculated one from the Materials Project"}, "values": {"conductivity_W_per_m_K": 1.1, "conductivity_by_axis_W_per_m_K": {"a": 1.2, "b": 1.0, "c": 1.3}, "isotopically_pure_conductivity_W_per_m_K": 1.1, "conductivity_in_100_nm_grains_W_per_m_K": 1.0, "conductivity_by_axis_within_one_100_nm_grain_W_per_m_K": {"a": 1.1, "b": 0.91, "c": 1.1}, "frequency_below_which_heat_is_carried_in_100_nm_grains_cm-1": {"50%": 52, "90%": 239}, "percent_of_heat_by_the_lowest_three_branches_in_100_nm_grains": 76, "lattice_thermal_diffusivity_mm2_per_s": 0.4, "isochoric_heat_capacity_MJ_per_m3_K": 2.84, "heat_carriers": {"median_free_path_nm": 11, "median_speed_km_per_s": 2.7, "median_lifetime_ps": 3.8, "percent_of_heat_capacity_that_carries_half_the_heat": 0.45}, "frequency_below_which_heat_is_carried_cm-1": {"50%": 49, "90%": 166}, "percent_of_heat_by_frequency_cm-1": {"0 to 50": 51, "50 to 100": 34, "100 to 150": 3, "150 to 200": 2, "200 to 250": 1, "250 to 300": 1, "300 to 350": 0, "350 to 400": 0, "400 to 450": 1, "450 to 500": 1, "over 500": 5}, "percent_of_heat_by_branch": {"1": 22, "2": 29, "3": 29, "4": 2, "5": 2, "6": 1, "7 to 60": 15}, "modes_that_carry_the_most_heat": [{"branch": 3, "at": "q = (1/9, 0, −1/5)", "equivalent_wavevectors": 2, "frequency_cm-1": 40, "speed_km_per_s": 5.2, "lifetime_ps": 7.3, "percent_of_heat": 3.6}, {"branch": 3, "at": "q = (1/9, 1/9, −1/5)", "equivalent_wavevectors": 4, "frequency_cm-1": 49, "speed_km_per_s": 4.6, "lifetime_ps": 5.3, "percent_of_heat": 3.4}, {"branch": 2, "at": "q = (0, 1/9, 0)", "equivalent_wavevectors": 2, "frequency_cm-1": 21, "speed_km_per_s": 3.2, "lifetime_ps": 20, "percent_of_heat": 3.2}, {"branch": 3, "at": "q = (0, 1/9, 1/5)", "equivalent_wavevectors": 4, "frequency_cm-1": 54, "speed_km_per_s": 4.6, "lifetime_ps": 4.7, "percent_of_heat": 3.1}, {"branch": 3, "at": "q = (0, 0, 1/5)", "equivalent_wavevectors": 2, "frequency_cm-1": 45, "speed_km_per_s": 5.2, "lifetime_ps": 5.7, "percent_of_heat": 2.9}, {"branch": 3, "at": "q = (1/9, 1/9, 0)", "equivalent_wavevectors": 4, "frequency_cm-1": 52, "speed_km_per_s": 4.7, "lifetime_ps": 4.3, "percent_of_heat": 2.9}, {"branch": 3, "at": "q = (0, 1/9, 0)", "equivalent_wavevectors": 2, "frequency_cm-1": 29, "speed_km_per_s": 4.3, "lifetime_ps": 7.9, "percent_of_heat": 2.3}, {"branch": 3, "at": "q = (1/9, 0, 0)", "equivalent_wavevectors": 2, "frequency_cm-1": 41, "speed_km_per_s": 5.0, "lifetime_ps": 4.6, "percent_of_heat": 2.1}], "heat_capacity_weighted_anharmonic_linewidth_percent_of_frequency": 6.7, "that_linewidth_without_four_phonon_scattering_percent": 4.3, "cubic_forces_at_classical_thermal_displacements_percent_of_harmonic": 19, "four_phonon_percent_of_heat_carrying_phonons_scattering": 20, "tunnelling_percent_of_conductivity": 32}, "ground_state": {"method": "r²SCAN", "program": "dft", "energy_above_hull_meV_per_atom": 0, "magnetic_order": "none"}, "notes_on_the_results": {"notes": ["The conductivity would be 21% higher without four-phonon scattering, and unchanged in the relaxation-time approximation.", "Our own correction for the longest sound waves, which phono3py's mesh samples poorly, gives 12% of the conductivity.", "The grains' walls are taken to scatter every phonon. The conductivity in grains includes 0.37 W/(m K) of tunnelling, which was calculated again with the walls' scattering added to the modes' widths. The values by axis within one grain include tunnelling.", "Tunnelling isn't calculated again for the mean values without four-phonon scattering and with one isotope of each element, but is held at 0.37 W/(m K).", "By the fitted force constants, the lowest optical mode at Γ is 84 cm⁻¹, with 63% of its kinetic energy on Sr, 22% on I and 14% on O; and the lowest mode of the waves that double the cell, at q = (0, 0, 1/2), is 58 cm⁻¹, with 50% of its kinetic energy on Sr, 25% on I and 22% on O. A mode can be low because its atoms are heavy, so these shares needn't show which atom is held most loosely.", "At 600 K its phonons are strongly damped. Heat then also shifts their frequencies, which is left out, and can change the value by a third or more.", "A separate calculation of its harmonic spectrum, by frozen waves, found no imaginary mode at its own wavevectors.", "The remaining notes are on the crystal's structure and ground state.", "An estimate puts this formula's other structure higher. It rests on a stored DFT result in the DFT code's r²SCAN+rVV10, shifted by a fit to the scale of the DFT code's r²SCAN. Only the shift depends on a structure that a learned potential relaxed."]}, "run_times": {"this_property": ["Drawing of randomly displaced supercells: 2 s on 4 vCPUs (AMD EPYC).", "r²SCAN single point, 74 runs: from 8 s (60 atoms, 6 k-points) to 23 s (100 atoms, 6 k-points) on 16 vCPUs (AMD EPYC), summing to 17 min.", "r²SCAN DFPT permittivity and Born charges with their ground state (20 atoms, 36 k-points, further k-points of its own for the field's response): 16 s on 16 vCPUs (AMD EPYC).", "phono3py and FourPhonon, phonon Boltzmann transport with three-phonon scattering and randomly sampled four-phonon processes, after a fit of force constants to given forces (20 atoms, 405 three-phonon q-points): 5.7 min on 16 vCPUs (AMD EPYC).", "Together these used 6.1 vCPU-hours."]}}